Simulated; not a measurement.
{"formula": "EuAg4In8", "space_group": "I4/mmm", "property": "electric field gradients and quadrupole couplings", "method": {"name": "r²SCAN", "program": "dft", "known_error": "In our tests on 74 crystals, none a known magnet or with a U, 83 quadrupole couplings lay typically 10% from the measured ones, but small ones can be far off, and in four salts with nearly degenerate d orbitals Fe's Mössbauer splittings were mostly 1.6 to 3 times too large."}, "notes": ["The gradients are for atoms at rest. Vzz is the tensor's principal value of largest size. A coupling is the size of eQVzz/h, for the isotope's tabulated quadrupole moment Q (Stone, IAEA, INDC(NDS)-0833, 2021). A site's number counts its element's sites in the structure's order.", "Spin–orbit coupling is left out, which can move the gradients at and beside Eu and In. In our tests it moved some heavy elements' by next to nothing, and Bi's in Bi₂Se₃ by over half.", "The gradients are those of the magnetic state, whose order, uneven filling of the orbitals or slight distortion can give a site a gradient or an asymmetry that the structure's symmetry forbids. Where it makes a site's atoms differ, the largest is given. An NQR line leaves out the hyperfine field of that order, which would split it.", "The remaining notes are on the crystal's structure and ground state.", "r²SCAN puts Eu's filled 4f levels too high, which narrows the gap of a compound of divalent Eu or closes it, and its volume can be 5% too small.", "r²SCAN can choose the wrong magnetic order in a metal."], "caution": "Some of these results are doubtful; see the notes after them.", "structure": {"cell": {"a": 10.027, "c": 5.876}, "sites": [["Eu", "2a", 0, 0, 0], ["Ag", "8f", 0.25, 0.25, 0.25], ["In", "8i", 0.3459, 0, 0], ["In", "8j", 0.2845, 0.5, 0]], "relaxed_in": "r²SCAN", "starting_structure": "a calculated one from the Materials Project"}, "values": {"sites": {"Eu": {"Vzz_1e21_V_per_m2": null}, "Ag": {"Vzz_1e21_V_per_m2": -1.66, "asymmetry": 0.43}, "In1": {"Vzz_1e21_V_per_m2": 6.94, "asymmetry": 0.43, "Vzz_axis": "along c", "isotope": "115In", "quadrupole_coupling_size_MHz": 129, "highest_NQR_line_MHz": 21.3}, "In2": {"Vzz_1e21_V_per_m2": 5.96, "asymmetry": 0.22, "Vzz_axis": "at right angles to c", "isotope": "115In", "quadrupole_coupling_size_MHz": 111, "highest_NQR_line_MHz": 18.5}}}, "ground_state": {"method": "r²SCAN", "program": "dft", "energy_above_hull_meV_per_atom": 27, "magnetic_order": "antiferromagnetic", "kind_of_order_is_decided_in_this_method": false}, "notes_on_the_results": {"notes": ["In 10²¹ V/m², Vzz comes out as +0.47 (asymmetry 0.02) at Eu. That isn't given as a value, since it changes much with the k-points.", "At In1, a coarser mesh of k-points changes the gradient by 8%.", "By Löwdin's projections, In1's p orbital along the axis of Vzz holds 0.59 electrons, and the two across it 0.74 each on average; In2's p orbital along the axis of Vzz holds 0.63 electrons, and the two across it 0.78 each on average. These counts move charge from anions to cations, so they compare only between sites with like neighbours, and to about 0.03 electron. In our tests an imbalance of under 0.2 electron followed the gradient poorly.", "At Ag, a coarser mesh of k-points may change the gradient by up to a quarter, or by 0.04 × 10²¹ V/m² where it is small.", "The remaining notes are on the crystal's structure and ground state.", "The magnetic order is undecided, since the lowest states are too close to rank with confidence."]}, "run_times": {"this_property": ["r²SCAN single point with electric field gradients, 2 runs (26 atoms, spin-polarised): 73 s (80 k-points) and 95 s (180 k-points) on 16 vCPUs (AMD EPYC).", "r²SCAN single point (26 atoms, 160 k-points, spin-polarised): 2.7 min on 16 vCPUs (AMD EPYC).", "Together these used 88 vCPU-minutes."]}}